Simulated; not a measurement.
{"defect": "a vacancy of O", "place": "0.7 Å into the amorphous SiO₂ from interface 1, strained Si₀.₇₅Ge₀.₂₅(110) under SiO₂", "stack": "SiO₂ on strained Si₀.₇₅Ge₀.₂₅(110)", "series": ["the O vacancy in a stack of SiO₂ on strained Si₀.₇₅Ge₀.₂₅(110), by its depth at interface 1, strained Si₀.₇₅Ge₀.₂₅(110) under SiO₂"], "model": "The clean cell has 231 atoms and is 10.9 × 11.5 Å in the plane. It repeats 19 Å of Si₀.₇₅Ge₀.₂₅ and 12 Å of amorphous SiO₂, with no vacuum. In the plane the Si₀.₇₅Ge₀.₂₅ has r²SCAN's lattice constant of Si (a = 5.444 Å). The alloy has its share of Ge in each plane, at random, but its atoms that bond to the film's anions are all Si, and so are those that bear H. Its band edges are those of a 16-atom cell, which in r²SCAN lay within 0.06 eV (about 10% of the gap) of the mean of six random 64-atom ones. The film is one small, fully bonded network of about 2.3 g/cm³, which stands in for the glass. The channel's atoms with one, two and three bonds to O number 10, 1 and 0 at interface 1, and 10, 0 and 0 at interface 2. The cell has the bonds of a model of SiO₂ on Si(110). That is one of 48 networks that were annealed by switching bonds under a model of springs, with six H atoms on chosen sorts of site. The learned potential PET-MAD relaxed the lowest, and r²SCAN chose among eight for a low energy, a clean gap, a small field in the channel and a usual density. The cell was aged until 47 anneals and pushes with PET-MAD proposed nothing that r²SCAN put 0.01 eV lower. r²SCAN then relaxed its atoms and its period. A real interface has many local structures, and this is only one.", "method": "Plane-wave PAW DFT in our DFT code, with waves that fade out about a cutoff of 510 eV and end at 561, the one k-point (¼, ¼, ¼) and 0.01 eV of Gaussian smearing. The meta-GGA r²SCAN and the screened hybrid HSE06 each relaxed all the atoms, at a fixed lattice. The learned potential PET-MAD, which knows no charge, relaxed 46 starts near this site and proposed 10 forms. Rough neutral single points, and then the relaxed states' orbitals, suggested which charges could be stable with the Fermi level between about -1.6 and 2.5 eV on HSE06's scale below. No charge past ±4 was tried, nor past ±2 in a cell that differs from the clean one only by an O atom or an added H. r²SCAN relaxed the likeliest forms, and some that were built by rule, with the charge +2, +1, 0, −1 or −2. In each charge that it held, it also relaxed any new form among the lowest two that another learned potential found from those forms and 32 or more distortions. That search had two rounds, whose starts and forms are counted together, repeats included. The second had more and other distortions, and handed up to twice as many forms to r²SCAN. HSE06 relaxed the lowest of them and further starts, with the charge 0. Each charge's lowest state was then solved again, in every functional, with a free spin and a search for lower electronic states. A charge counts only if it stays at the defect. Its periodic images are removed by this study's own solution of Komsa and Pasquarello's model, with a Gaussian charge and a fitted dipole between layers of calculated permittivity, lined up at the far atoms. As a check, HSE06 relaxed each state again in a cell of twice the area, without that search. A layer's band edges are calculated apart, in the same functional on a k-mesh, and lined up by the potential at its inner atoms. They are the bulk material's, and lack a thin layer's confinement, though a monolayer's are those of the lone sheet. A crystal's have r²SCAN's shift from spin–orbit coupling, which nothing else has, and a glass's lie in the tails of its bands. No energy has vibrations or temperature.", "known_errors": "Against 10 measured levels of dangling bonds at Si and SiC under SiO₂, HSE06 was 0.58 eV off on average (28% of the gap). That failed our check, as it did no better between like cases than predicting no change. On Si its +1/0 levels were on average 0.31 eV too low (28%), and its 0/−1 levels 0.13 eV too high (12%). On SiC those of a C adatom over a second-layer C, which may not be the measured centre, were 2.01 eV too high (62%). Against 46 measured levels of main-group defects in bulk crystals, placed in the middle of such stacks' channels, HSE06 gave a value for 43, and was 0.13 eV off on average (7% of the gap). That missed our marks, but beat predicting no change between like cases. Against 24 measured levels of transition metals placed likewise, HSE06 was 0.18 eV off on average (13% of the gap). That passed our check. Against 9 measured levels in insulators, which are less surely assigned, HSE06 gave a value for 7, and was 0.54 eV off on average (8% of the insulator's calculated gap), mostly too low. That missed our marks, but beat predicting no change between like cases. Against 36 measured valence offsets at insulators, HSE06 was 0.73 eV off on average (36% of their size), mostly too low. That missed our marks, but beat predicting no change between like cases. HSE06's isotropic hyperfine couplings were a median of 22% from 9 measured ones. That missed our marks, but beat predicting no change between like cases. A 4×4 k-mesh moved r²SCAN's formation energies of seven defects by up to 0.03 eV (about 1%) in a stack on Si that is 12 Å wide, and a Si vacancy's by 0.18 eV (about 5%) in one of 11 Å. The search for forms had one round unless the method says two, and it can miss a lower one, above all in a glass. After one round, a harder search put some charge over 0.1 eV lower in r²SCAN in 18 of 70 random defects, by 0.55 eV on average (19% of those formation energies) and up to 1.3. After two, a third round did so in 8 of 50 others, by 0.47 eV on average (23% of those formation energies) and up to 1.0. A state with fewer than two unpaired electrons had our DFT code's light search for lower electronic states, and its standard one lowered none of 180 such states. In 139 defects, VASP's r²SCAN levels on the same structures differed by 0.02 eV on average (0.8% of the first layer's HSE06 gap).", "notes": ["Other charges were tried only in r²SCAN, which gave none that HSE06 took up. This cell can't show a shallow level.", "The defect may have further levels in its own layer's wider gap, since a charge whose orbital lies in the bands of Si₀.₇₅Ge₀.₂₅ can't be kept on it here."], "conventions": "Edges, levels and orbitals count from each functional's own valence edge of Si₀.₇₅Ge₀.₂₅, where that layer comes nearest to the defect. A formation energy has the Fermi level there, and exchanges atoms with O₂ molecules. Atoms keep their numbers in the clean stack. The near atoms' places count from the defect's centre, with z across the layers. Each is at its periodic image nearest that, so a bond may cross the cell's edge. An IAO charge is an atom's charge in our DFT code's intrinsic atomic orbitals.", "the_site_in_the_clean_stack_in_HSE06": {"atoms": [{"atom": "O176", "bonds_angstrom": ["Si 1.612", "Si 1.664"], "bond_angles_degrees": [140.6], "iao_charge": -0.89}], "distances_between_its_neighbours_angstrom": [3.08]}, "band_edges_eV": {"HSE06": {"Si₀.₇₅Ge₀.₂₅": {"valence": 0.0, "conduction": 0.9}, "amorphous SiO₂": {"valence": -3.81, "conduction": 3.66}}, "HISS": {"Si₀.₇₅Ge₀.₂₅": {"valence": 0.0, "conduction": 1.16}, "amorphous SiO₂": {"valence": -4.32, "conduction": 4.23}}, "TASK": {"Si₀.₇₅Ge₀.₂₅": {"valence": 0.0, "conduction": 0.82}, "amorphous SiO₂": {"valence": -3.56, "conduction": 4.94}}, "r²SCAN": {"Si₀.₇₅Ge₀.₂₅": {"valence": 0.0, "conduction": 0.55}, "amorphous SiO₂": {"valence": -3.2, "conduction": 3.16}}, "G₀W₀ from HSE06, in the bulk crystal, on HSE06's scale, with no like correction to the defect's levels": {"known_error": "G₀W₀'s edges aren't shown to be better than the hybrids'. It has no vertex terms or vibrations, its gap of Si is 1.41 eV, or 26% over the 1.12 measured at room temperature, and a start from r²SCAN made seven crystals' gaps 6 to 15% narrower.", "Si₀.₇₅Ge₀.₂₅": {"valence": -0.55, "conduction": 0.61}}}, "lowest held charges as the Fermi level rises through the gap of Si₀.₇₅Ge₀.₂₅": {"HSE06": ["0"], "HISS": ["0"], "TASK": ["0"], "r²SCAN": ["0"]}, "charge_states": [{"charge": "0", "formation_energy_eV": {"HSE06": 4.96, "HISS": 5.39, "r²SCAN": 5.07}, "in_HSE06": {"net_spin_moment_mu_B": 0, "atoms": [{"atom": "Si142", "bonds_angstrom": {"O207": 1.626, "O171": 1.638, "O175": 1.66, "Si116": 2.531}, "bond_angles_degrees": [100.8, 102.2, 104.5, 106.7, 109.0, 131.7], "iao_charge": 1.46, "iao_charge_in_the_clean_stack": 1.82}, {"atom": "Si116", "bonds_angstrom": {"Si114": 2.353, "Si115": 2.419, "Si108": 2.505, "Si142": 2.531}, "bond_angles_degrees": [99.4, 99.9, 101.3, 110.5, 111.2, 133.5], "iao_charge": -0.13, "iao_charge_in_the_clean_stack": 0.51}], "distances_across_the_defect_angstrom": {"Si142–Si116": 2.53}, "new_bonds_angstrom": {"Si116–Si142": 2.53}, "largest_move_of_a_host_atom_angstrom": {"within 5 Å": 0.32, "beyond": 0.12}, "included_correction_for_periodic_images_eV": 0.0, "near_atoms_angstrom": {"Si116": [-0.71, 0.29, -1.12], "Si142": [-0.08, 0.5, 1.32], "O207": [0.49, 2.03, 1.36], "O175": [0.85, -0.45, 2.31], "O171": [-1.52, 0.52, 2.11], "Si114": [-1.99, -1.65, -1.48], "Si108": [0.61, 0.34, -3.25], "O205": [2.5, -2.2, -0.43], "Si115": [-2.06, 2.29, -1.36], "O226": [-2.99, -1.73, -0.18], "O193": [2.46, 2.45, -0.24], "Si155": [1.33, 3.2, 0.62], "O179": [0.31, -3.61, -0.2], "Si120": [-0.64, -3.57, -1.55], "O227": [-2.95, 2.65, -0.01], "H123": [3.75, 0.31, 1.39], "Si137": [1.88, -3.6, 0.12]}}, "change of HSE06's formation energy in a cell of twice the area, eV": -0.01, "higher_forms_without_the_electronic_search": {"r²SCAN": [{"eV_higher": 1.32, "net_spin_moment_mu_B": 0, "new_bonds_angstrom": {"Si113–O205": 1.67, "Si116–Si142": 2.53, "Si117–Si137": 2.36}, "broken_bonds_angstrom": {"Si113–Si117": 3.04, "Si137–O205": 3.38}}]}}], "to_add_to_HSE06's_formation_energies_eV": {"with O from amorphous SiO₂ that is in equilibrium with the element Si": -4.29}, "charges_tried_and_not_held": {"r²SCAN": {"+2": "a hole lay in the stack's own filled states, wholly or in part", "+1": "a hole lay in the stack's own filled states, wholly or in part", "−1": "an electron lay in the stack's own empty states, wholly or in part", "−2": "an electron lay in the stack's own empty states, wholly or in part"}}, "agreement_of_the_functionals": {"formation_energies_of_one_sign": "1 of 1"}, "run_times": ["r²SCAN relaxation in our DFT code, 11 runs (230 to 231 atoms): 51 to 575 s each on 16 vCPUs (AMD EPYC, AMD EPYC 9755, Intel Xeon, Intel Xeon 6975P-C).", "search of the defect's forms with the learned potential PET-MAD, 2 runs (230 atoms): 277 to 329 s each on 16 vCPUs (AMD EPYC).", "r²SCAN single point with a search for lower states in our DFT code, 2 runs (230 to 231 atoms): 154 to 155 s each on 16 vCPUs (AMD EPYC).", "r²SCAN rough single points on the proposed forms in our DFT code, 2 runs (230 atoms): 39 to 100 s each on 16 vCPUs (Intel Xeon).", "relaxations with a learned potential, and not DFT, 2 runs (230 atoms): 3 to 8 s each on one shared H100.", "HSE06 relaxation in our DFT code, 2 runs (230 to 231 atoms): 279 to 482 s each on 16 vCPUs (AMD EPYC, AMD EPYC 9755).", "HSE06 single point with a search for lower states in our DFT code (231 atoms): 31 s on one H200.", "HSE06 single point with a search for lower states in our DFT code (230 atoms): 1,065 s on 32 vCPUs (Intel Xeon).", "HISS single point with a search for lower states in our DFT code (230 atoms): 1,001 s on 32 vCPUs (AMD EPYC 9755).", "HISS single point with a search for lower states in our DFT code (231 atoms): 48 s on one H200.", "TASK single point with a search for lower states in our DFT code, 2 runs (230 to 231 atoms): 124 to 251 s each on 16 vCPUs (AMD EPYC, AMD EPYC 9755).", "HSE06 relaxation in our DFT code (462 atoms): 39 s on one H200.", "HSE06 relaxation in our DFT code (461 atoms): 32 s on one H100."]}